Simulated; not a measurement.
{"formula": "La3TaO7", "space_group": "P-1", "property": "vacancy", "of": {"defect": "Ta vacancy", "site": ["Ta", "1b", 0, 0, 0.5], "charge": 0}, "method": {"name": "r²SCAN supercell, relaxed in a fixed cell", "program": "dft", "known_error": "In 25 pure metals the vacancy's energy was 0.3 eV from the measured one on average and up to 1.1 eV off, and five vacancies other than O's in compounds with a gap were 0.2 to 1.1 eV too low; no alloy or metallic compound was checked, and of magnetic compounds only two oxides, whose O vacancies were 0.3 and 0.9 eV too high."}, "notes": ["It is in a supercell of 66 atoms that repeats every 10.0 Å.", "In the compound the chemical potential of Ta is at most its element's, and wherever it is lower, the vacancy costs less by as much.", "Only the neutral defect was calculated, though in a crystal with a gap a charged one may cost less.", "An element's sites are numbered in the order in which the structure lists them.", "The values leave out spin–orbit coupling.", "The remaining notes are on the crystal's structure and ground state.", "In a wide-gap oxide of Ti, V, Nb, Ta, Mo or W, the gap in r²SCAN is typically 0 to 15% below the measured edge of absorption, by our tests."], "caution": "Some of these results are doubtful; see the notes after them.", "structure": {"cell": {"a": 6.676, "b": 6.736, "c": 7.867, "alpha": 73.07, "beta": 89.94, "gamma": 83.23}, "sites": [["La", "2i", 0.2541, 0.4673, 0.3861], ["La", "2i", 0.2564, 0.4738, 0.8802], ["La", "2i", 0.4563, 0.9923, 0.2507], ["Ta", "1a", 0, 0, 0], ["Ta", "1b", 0, 0, 0.5], ["O", "2i", 0.0602, 0.9839, 0.2545], ["O", "2i", 0.0785, 0.6875, 0.0667], ["O", "2i", 0.079, 0.6864, 0.5893], ["O", "2i", 0.2804, 0.0662, 0.9556], ["O", "2i", 0.2797, 0.068, 0.5109], ["O", "2i", 0.4377, 0.3534, 0.1622], ["O", "2i", 0.4496, 0.3666, 0.6586]], "relaxed_in": "r²SCAN", "starting_structure": "a guess, made by putting other elements into another crystal's structure, and relaxing or resizing it with learned potentials"}, "values": {"formation_energy_with_its_atom_put_in_its_element_eV": 16.03, "the_same_with_no_atom_moved_eV": 20.21, "element_as": "bcc Ta (space group Im-3m)", "change_of_net_moment_muB": 1.0}, "ground_state": {"method": "r²SCAN", "program": "dft", "energy_above_hull_meV_per_atom": 9, "magnetic_order": "none"}, "notes_on_the_results": {"notes": ["Of the sites that DFT relaxed, the cheapest is Ta2.", "Relaxing moves the nearest atoms: 6 O by between 0.69 Å inwards and 0.76 Å outwards. That counts only the distance from the site, and the whole move is up to 2.29 Å. The distances that shorten by 0.4 Å or more, to under 3.6 Å, are 1 La–O from 4.87 to 2.48 Å, 1 La–O from 3.42 to 2.61 Å, 1 O–O from 2.72 to 1.32 Å, 2 La–O from 3.42 to 2.84 Å, 1 O–O from 2.72 to 1.45 Å, 1 La–O from 4.04 to 3.51 Å and 8 more, which may include new bonds.", "The crystal's gap in r²SCAN is 4.11 eV, and the vacancy leaves 3.0 electrons in it, about 0.6 eV above the valence band, and 1.0 empty states in it, about 1.9 eV above the valence band. Further filled levels lie up to about 0.2 eV above the valence band.", "Many real oxides, nitrides and halides trap a hole on one or two anions beside a cation's vacancy, and a functional without exact exchange tends to spread it. So such a vacancy's empty levels may lie much deeper in the gap, and nothing here shows that it is a shallow acceptor.", "A learned potential (PET-OMat) gave DFT its first guesses. It also pushed the atoms around this vacancy to look for other minima, and the lowest that it reached in that way led DFT to a higher form. 18 further starting structures for DFT had a new bond or two between the vacancy's anions, or one anion moved into the empty site. One of the first kind gave the lowest form. Also relaxed: Ta1 from a starting structure with bonded anions, 0.01 eV higher (its largest move is O's 1.85 Å and its shortest new contact is O–O at 1.33 Å); Ta1 from a starting structure with bonded anions, 0.06 eV higher (its largest move is O's 1.27 Å, its shortest new contact is O–O at 1.39 Å and its highest filled level lies about 1.4 eV above the valence band); Ta2 from a starting structure with bonded anions, 0.10 eV higher (its largest move is O's 1.82 Å and its shortest new contact is O–O at 1.33 Å); Ta2 from a starting structure with an anion in the empty site, 0.16 eV higher; Ta1 from a pushed guess, 0.18 eV higher; Ta2 from a pushed guess, 0.19 eV higher; Ta1 from a starting structure with bonded anions, 0.22 eV higher; Ta2 from a starting structure with bonded anions, 0.29 eV higher; Ta1 from a starting structure with an anion in the empty site, 0.37 eV higher; Ta1 from a starting structure with bonded anions, 0.40 eV higher; Ta1 from a starting structure with bonded anions, 0.49 eV higher; Ta2 from a starting structure with bonded anions, 0.94 eV higher; and 2 more.", "The remaining notes are on the crystal's structure and ground state.", "The crystal lies 9 meV per atom above another structure of this formula, one from the Materials Project in space group Cmcm."]}, "run_times": {"this_property": ["The learned potential PET-OMat, relaxations of a supercell with a vacancy (65 atoms, 2 defect positions): 2.1 min on 16 vCPUs (AMD EPYC).", "r²SCAN relaxation in a fixed cell, 45 runs (8 k-points): from 33 s (65 atoms, 10 steps) to 2.1 min (65 atoms, spin-polarised, 13 steps) on 16 vCPUs (AMD EPYC), summing to 56 min.", "r²SCAN single point, 52 runs: from 12 s (22 atoms, 54 k-points) to 2.7 min (65 atoms, 8 k-points, spin-polarised) on 16 vCPUs (AMD EPYC), summing to 38 min.", "r²SCAN single point (22 atoms, 24 k-points): 19 s on 4 vCPUs (AMD EPYC).", "Together these used 26 vCPU-hours.", "Its runs, timed or not, include those on the perfect crystal, but not any shared ones behind its element's energy."]}}